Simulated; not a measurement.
{"step": "RuOF4* → RuF4* + O*", "covered_by": "NH*, 8 in the cell, or 7.9 a nm²", "face": "Ru(0001)", "about": "Part of a network of reactions for the thermal atomic layer deposition of Ru on itself. The slab was cut from the crystal at rev-vdW-DF2's lattice (a = 2.711, c = 4.276 Å), and is 6.4 Å thick, with its lowest 50% of atoms held. In rev-vdW-DF2's tests of this slab with Cl, CO and an adatom, a finer k-mesh than the energies' moved an energy of adsorption by up to 0.01 eV (0.5%), a wider cell (where the site was the same) by 0.01 eV (0.6%), and more held layers by 0.07 eV (3.3%), where the percentages are of those energies' mean size.", "method": "Plane-wave PAW DFT in our DFT code. rev-vdW-DF2 made the structures and vibrations, from starts that learned potentials proposed, and r²SCAN+rVV10, optB88-vdW and RPBE are single points on those structures. optB88-vdW is close kin to rev-vdW-DF2, so their agreement shows little. RPBE has no dispersion, so it binds large fragments too weakly, to the slab and to each other. A star marks what is adsorbed. Energies are electronic, with no zero-point energy unless they say so. PET-MAD ran with D3 dispersion. The slab is Ru64, with its lowest 32 atoms held, in a cell of 1.02 nm² by 22.5 Å, with a dipole correction. Its k-mesh is 2×2 shifted for structures and 3×3 shifted for energies, which are extrapolated from a Gaussian smearing of 0.2 eV. Each energy had a search for lower electronic states. rev-vdW-DF2's also tested for a magnet, and the other methods have spin only where it found one. In a bond or a structure the slab's atoms are marked (s) and the layer's (l), and z is from the slab's highest atom under the layer alone. Atoms count as bonded within 1.22 times the sum of their covalent radii plus 0.1 Å, and hollows of different stacking aren't told apart. Wavenumbers are with the slab held still, so by the reduced mass the stretch of a bond to one of its atoms is too low, by up to about half where that atom is much the lighter. The layer is held still too, so the stretch of a heavy atom's bond to one of its light atoms can be several times too low. The layer's copies are spectators, and whatever the equation names is added to them. Every structure has that same count, which stay whole on the slab but are arranged anew, and its energy is taken against the layer alone, as its own search arranged it, which needn't be the lowest way. What is added can squeeze the spectators into the rest of a small cell, which can cost more than on a wide face at this coverage. Only a metal atom that is added, bare or in a complex, may bond to spectators, and not if one of its ligands is their like. Any other bond to one counts as another species, and so as another step. Whether such a layer would form, or last at a process's temperature, isn't tested here. Each reactant and product is at its lowest found, in a cell of its own with the whole layer. But RuOF4* was sought by landing the free molecule, so a lower form may lie behind a barrier. A path may pass through such a form, and the values still count from the given one.", "the_layer_alone_in_rev-vdW-DF2": {"copies_by_their_bonds": {"N to 3 Ru": 8}}, "search": "The learned potential PET-MAD began 18 scans and 40 guesses with the bonds half made, tried tops in 80 further arrangements of the spectators, and refined the lowest. DFT tried 3 of its lowest paths, and a lower one may exist. Moves between sites, of the spectators too, are taken to be faster than the step.", "known_errors": ["Against 15 barriers of small molecules on Ru, Rh, Ir and NiAl, derived from measurements (three are those of functionals that match molecular beams, one of them RPBE), the mean absolute error was 0.41 eV (46% of the mean size) in rev-vdW-DF2, 0.50 (55%) in r²SCAN+rVV10, 0.35 (39%) in optB88-vdW and 0.16 (18%) in RPBE. On average rev-vdW-DF2 put the 7 from the gas 0.56 eV (77%) too low, the 5 splittings on the surface 0.29 eV (31%) too low and the 3 recombinations 0.28 eV (22%) too high. In rev-vdW-DF2, 29 differences between them of over 0.2 eV (0.87 on average) were 58% off, and 86% had the right sign. So rev-vdW-DF2 missed our pass mark (0.2 eV and 25%, with differences under 50% off and 85% right in sign). RPBE met it. Trends between faces are barely tested. No measured case had a halogen, a precursor or a large ligand, or was on Mo or a silicide.", "In all 26 whole reactions that were checked against tabulated enthalpies (of metal halides, carbonyls and RuO₄), all four methods put the way from the gaseous precursor to the film too far uphill, by a mean 1.6 to 1.9 eV a molecule (47% to 57% of the mean size). Their spread doesn't show this error, and how it's shared among the steps is unknown.", "That check is of clean faces. Among spectators only two values were checked, water's binding among O on Ru and CO's barrier to burning among O on Rh (with 0.44 of a layer, against the measured 0.5), and the mean absolute error was 0.18 eV (20% of the mean size) in rev-vdW-DF2, 0.33 (37%) in r²SCAN+rVV10, 0.18 (21%) in optB88-vdW and 0.27 (30%) in RPBE. These are too few for a pass.", "A lower arrangement may exist. A fragment that is no step's reactant has seldom had such a start.", "Of 161 random states and tops on covered faces, a search twice as long from another seed found one lower by over 0.1 eV for 29 (18%), by 1.12 eV at most, and only a higher one for 25. It found one for 1 of the 2 that had none.", "In 14 random cases with no spin in the narrower cells, VASP's r²SCAN+rVV10 gave the saddles' heights over their two ends within 0.008 eV of this program's on average (1.0% of their mean size), and 0.04 eV at worst."], "outcome": "The top is a saddle that was converged on DFT's forces, with a negative curvature along its mode. DFT relaxations from its two sides gave the structures before and after it. Those could stop at 0.05 eV/Å, so either may be a shelf and no true minimum.", "top_above_the_reactants_eV": {"covered": {"rev-vdW-DF2": 0.64, "r²SCAN+rVV10": 0.66, "optB88-vdW": 0.62, "RPBE": 0.45, "range": "0.21 eV, 35% of their mean size (0.04 eV without RPBE)"}, "clean": {"rev-vdW-DF2": 0.06, "r²SCAN+rVV10": 0.02, "optB88-vdW": 0.05, "RPBE": 0.04}}, "top_above_the_free_molecule_eV": {"covered": {"rev-vdW-DF2": -3.66, "r²SCAN+rVV10": -4.56, "optB88-vdW": -3.76, "RPBE": -1.73, "range": "2.83 eV, 83% of their mean size (0.90 eV without RPBE)", "signs": "agree"}, "clean": {"rev-vdW-DF2": -4.55, "r²SCAN+rVV10": -5.38, "optB88-vdW": -4.64, "RPBE": -2.94}}, "rise_of_the_top_from_the_clean_face_eV": {"rev-vdW-DF2": 0.89, "r²SCAN+rVV10": 0.82, "optB88-vdW": 0.88, "RPBE": 1.21, "range": "0.39 eV, 41% of their mean size (0.07 eV without RPBE)", "signs": "agree"}, "entrance": "PET-MAD pressed the molecule through the layer onto the slab and lifted it off in several ways, and DFT relaxed only the highest point of the lowest one or two, with the height of its centre held and springs that keep its bonds from stretching far, which can raise it. A point whose layer then moved by over 0.8 Å is passed over, so the easiest way in may be lower. It lay 2.3 Å from the slab, and at -1.37 eV against the free molecule in rev-vdW-DF2. So no clear barrier over the gas was seen, but the potential may hide one further in. In rev-vdW-DF2 it takes 0.9 eV/Å to hold it there, so it's on a steep slope, and the top lies elsewhere.", "rates": {"about": "By transition-state theory, at kT/h over the highest in free energy of the top and the two sides, with no tunnelling, diffusion or count of equivalent paths. Where two fragments meet, a constant is per site, and is to be multiplied by both coverages. The adsorbate's atoms vibrate harmonically on a rigid slab, with imaginary modes and those under 50 cm⁻¹ raised to that, which understates the entropy of what is loosely bound. They leave out the layer's own vibrations and the entropy of its arrangements. The products apart have no energy here, so no rise to them is counted.", "°C": [200, 300, 400], "forward": {"rev-vdW-DF2_zero_point_change_to_the_top_eV": -0.03, "rev-vdW-DF2_prefactor_over_the_top_at_300_°C_per_s": "2.2e+13", "log10_rate_constant_per_s": {"rev-vdW-DF2": [6.8, 8.0, 8.8], "r²SCAN+rVV10": [6.6, 7.8, 8.7], "optB88-vdW": [7.0, 8.1, 9.0], "RPBE": [8.8, 9.6, 10.2], "range": [2.2, 1.8, 1.5], "range_without_RPBE": [0.4, 0.3, 0.3]}}, "from_the_gas": {"about": "Of an ideal gas that is trapped at every collision, and then either leaves or takes this step, on 15 sites a nm². It assumes a free way to where the path begins, which may be a ready hole in the layer, so the real chance may be orders of magnitude lower.", "collisions_per_site_and_s_at_10_Pa": [5800.0, 5300.0, 4900.0], "log10_chance_per_collision_if_the_way_in_is_free": {"rev-vdW-DF2": [0.0, 0.0, 0.0], "r²SCAN+rVV10": [0.0, 0.0, 0.0], "optB88-vdW": [0.0, 0.0, 0.0], "RPBE": [0.0, 0.0, 0.0], "range": [0.0, 0.0, 0.0], "range_without_RPBE": [0.0, 0.0, 0.0]}}}, "in_rev-vdW-DF2": {"apart": {"RuOF4*": "Ru to 3 Ru; F to 1 Ru (×3); O to 2 Ru"}, "along_the_path": {"before": {"eV_against_the_top_on_the_structures_mesh": -0.62, "parting_Ru1–O6_Å": 1.96, "bonded": "Ru to 3 Ru; F to 1 Ru (×3); O to 2 Ru"}, "top": {"eV_against_the_top_on_the_structures_mesh": 0.0, "parting_Ru1–O6_Å": 2.83, "bonded": "Ru to 3 Ru; F to 1 Ru (×2); O to 3 Ru"}, "after": {"eV_against_the_top_on_the_structures_mesh": -0.06, "parting_Ru1–O6_Å": 3.23, "bonded": "Ru to 3 Ru; F to 1 Ru (×2); O to 3 Ru"}}, "at_the_top": {"bonds_to_the_slab_Å": {"Ru1–Ru(s)": [2.55, 2.62, 2.67], "F3–Ru(s)": [2.19], "F5–Ru(s)": [2.18], "O6–Ru(s)": [2.0, 2.01, 2.05]}, "own_bonds_Å": {"Ru1–F2": 1.98, "Ru1–F3": 2.06, "Ru1–F4": 1.93, "Ru1–F5": 2.0}, "bader_charge_e": -1.94, "bader_charges_e": {"Ru1": 1.33, "F2": -0.62, "F3": -0.63, "F4": -0.57, "F5": -0.62, "O6": -0.82}, "work_function_eV": {"the_layer_alone": 3.14, "with_it": 4.91}, "moment_of_the_cell_μB": 1.25, "wavenumbers_cm-1": "66i 68 80 80 146 154 162 165 202 268 322 347 409 434 451 474 511 532", "to_the_nearest_spectators_Å": ["F2–H(l) 2.26", "F3–N(l) 2.57", "O6–N(l) 2.69"], "structure_Å": "Ru1 0.00 0.00 1.99; F2 0.95 1.47 2.90; F3 -1.74 1.10 2.03; F4 -0.77 -0.68 3.62; F5 1.65 -1.12 2.13; O6 -1.17 -2.45 1.21; Ru(s) -1.23 -0.95 -0.12; Ru(s) 1.46 -0.96 -0.03; Ru(s) 0.09 1.36 -0.16; Ru(s) -2.52 1.31 -0.01; Ru(s) -2.58 -3.27 -0.04; Ru(s) 0.11 -3.32 -0.06; H(l) 2.64 2.85 2.30; N(l) -3.97 2.02 1.13; N(l) -3.87 -2.42 1.23"}}, "run_times": ["a search for a fragment's layers with the learned potential PET-MAD (104 atoms): 1,012 s on 16 vCPUs (AMD EPYC).", "anneals by molecular dynamics, and relaxations with a learned potential, and not DFT (80 atoms): 94 s on one shared H100.", "relaxations with a learned potential, and not DFT (80 atoms): 1 s on one shared H100.", "rev-vdW-DF2 relaxation of a slab in our DFT code, 5 runs (80 atoms): 38 to 83 s each on 16 vCPUs (AMD EPYC, Intel Xeon).", "rev-vdW-DF2 single point on a slab in our DFT code, with a search for lower electronic states, 3 runs (80 to 86 atoms): 19 to 363 s each on 16 vCPUs (AMD EPYC, Intel Xeon).", "a search for a fragment's poses with the learned potential PET-MAD (70 atoms): 624 s on 16 vCPUs (AMD EPYC).", "a search for a step's saddles with the learned potential PET-MAD, 2 runs (70 to 86 atoms): 1,238 to 1,371 s each on 16 vCPUs (AMD EPYC).", "a search for a fragment's poses among spectators with the learned potential PET-MAD (86 atoms): 722 s on 16 vCPUs (AMD EPYC).", "rev-vdW-DF2 search for a saddle and its ends in our DFT code, with the learned potential PET-MAD choosing the steps (86 atoms): 2,026 s on 16 vCPUs (Intel Xeon).", "r²SCAN+rVV10 single point on a slab in our DFT code, with a search for lower electronic states, 2 runs (80 to 86 atoms): 102 to 385 s each on 16 vCPUs (AMD EPYC).", "optB88-vdW single point on a slab in our DFT code, with a search for lower electronic states, 2 runs (80 to 86 atoms): 37 to 207 s each on 16 vCPUs (AMD EPYC).", "RPBE single point on a slab in our DFT code, with a search for lower electronic states, 2 runs (80 to 86 atoms): 26 to 243 s each on 16 vCPUs (AMD EPYC, Intel Xeon).", "rev-vdW-DF2 force constants of an adsorbate by finite differences in our DFT code (86 atoms): 1,809 s on 16 vCPUs (Intel Xeon)."]}